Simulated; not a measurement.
{"material": "amorphous SiO₂/largely crystalline HfO₂ with an oxide layer of 75% Dy and 25% Sm", "family": "dipole layers between amorphous silica and largely crystalline hafnia", "design": {"dopant": "Dy", "codopant": "Sm", "share": 25}, "added_cations_1e14_per_cm2": {"Dy": 5.44, "Sm": 1.81}, "method": "Learned potentials made this structure. NEP89 quenched the two films, and PET-MAD relaxed them, and then, with every mass set to 25 u, melted the middle of the stack at 5000 K, held it at 3200 K for 4.5 ps, cooled it to 1400 K in 9 ps and then to 100 K, and relaxed it. r²SCAN in our DFT code at 500 eV (PAW, Γ point, dipole correction) then relaxed it for up to 12 steps, towards 0.12 eV/Å. Atoms tagged 0 stayed where the potentials put them, and those tagged 2 moved as one body. The undoped stacks' and crystalline oxides' values were calculated beforehand in our DFT code, with the same PAW files. A threshold shift is the vacuum step of a blank, which is the same stack with a layer of HfO₂, less this stack's. The learned potential is poor for open 4f shells, so it melted Y in place of Dy, and only the DFT relaxation tells the two apart. There Dy is trivalent, with its 4f electrons held in the core, so their levels are left out of the gap. The learned potential is poor for open 4f shells, so it melted Y in place of Sm, and only the DFT relaxation tells the two apart. There Sm is trivalent, with its 4f electrons held in the core, so their levels are left out of the gap.", "check_against_measurements": "This method missed its check: for six elements, differences between mean shifts were 0.32 V off, where 0.25 was allowed and predicting no change gives 0.44. That supports a large change's direction, and not its size. The other quantities are unchecked. Measured with Dy alone, in other stacks: about −0.25 V from a 1 nm cap, of which an unknown share reached the interface (Van Elshocht et al., Journal of Vacuum Science and Technology B 27, 209, 2009). No measured shift was compared for Sm.", "limits": "There is no silicon channel, gate metal or fixed charge, and the layer was put at the interface by hand. The potentials have no explicit long-range electrostatics. PET-MAD's energies favour large dipoles more than r²SCAN's do, so it probably exaggerates differences between layers. The slab's free faces can set its gap. The melt's height is fixed by an assumed volume for each oxide, which the added thickness mostly repeats.", "note": "This is one small glass. Its step scatters from glass to glass by 0.6 to 1.2 V, depending on the layer, so only the mean of many is a prediction. A state's shares are as our DFT code divides it among the atoms, and another division would give other shares.", "caution": "Some of these results are doubtful; see the notes after them.", "zero_of_the_shifts": "The blank only adds HfO₂ to HfO₂, which should shift nothing, yet its vacuum step lies 0.26 ± 0.05 V from that of the stack with no layer, for an unknown cause. So the zero of these shifts is unsure by about that much, and those from the blank were mostly more negative than the measured ones.", "threshold_shift_of_all_cells_V": {"mean": -0.396, "standard_error": 0.062, "cells": 128, "mean_from_the_stack_with_no_layer": -0.131}, "r2SCAN": {"vacuum_step_hafnia_less_silica_eV": -2.344, "slab_gap_eV": 3.76, "highest_filled_state_shares": {"O": 0.95, "Si": 0.04, "Hf": 0.0, "Sm": 0.0, "Dy": 0.01}, "lowest_empty_state_shares": {"O": 0.39, "Si": 0.0, "Hf": 0.6, "Sm": 0.0, "Dy": 0.0}, "threshold_shift_V": 0.684, "largest_force_left_eV_per_angstrom": 0.069, "dopants": {"Dy": {"effective_coordination_number": 5.12, "oxygen_bond_angstrom": 2.261, "share_of_its_oxygens_on_Si": 0.57, "share_of_its_oxygens_on_Hf": 0.38}, "Sm": {"effective_coordination_number": 5.25, "oxygen_bond_angstrom": 2.343, "share_of_its_oxygens_on_Si": 0.36, "share_of_its_oxygens_on_Hf": 0.55}}, "Si_O_Si_bridges": 39, "oxygens_on_one_Si": 18, "O_O_bonds": 0}, "structure_from_the_learned_potentials": {"cell_angstrom": [10.5, 10.5, 29.0], "elements": "O O O O O O Si O O O O Si O Si O O O O O O Si Si O O O Si O O Si Si O O Si O O O Si Si O O O Si O Si O Si O O O O O Si Si Si O O Si Si O Si O Si O Si O O O Si O O O Si O Hf Hf O O Hf O Hf Hf O O Hf O O Hf O O O O O Hf Hf Hf O O O O O O Hf O Hf O O O Hf O Hf O Hf Hf Hf O O Hf O O O O O O Hf O O O O O O O O Hf O O O Hf Hf O O Hf Hf O O O Sm O Dy Dy Dy O O O Dy O O O Dy O O O Dy O Sm", "tags": "01110010100100101010101110010100001011001011010001100111001001001101110112221122112222222111111122212222122211122111112121111222112112212122211111111111111111111111", "positions_angstrom": [[5.513, 0.102, 5.427], [9.93, 0.713, 9.859], [7.472, 7.303, 12.777], [6.013, 9.362, 12.115], [1.048, 9.253, 6.19], [4.401, 6.578, 8.315], [4.323, 3.525, 9.588], [0.268, 1.223, 5.386], [4.325, 2.08, 10.477], [9.171, 1.807, 7.372], [7.974, 6.078, 5.258], [8.158, 6.348, 13.937], [6.774, 4.021, 6.236], [9.333, 6.546, 7.999], [8.468, 10.123, 11.611], [2.059, 8.61, 8.504], [0.453, 10.155, 12.274], [5.366, 3.629, 8.318], [9.367, 6.485, 9.578], [2.837, 3.448, 8.877], [5.148, 7.675, 9.261], [8.251, 4.642, 6.036], [9.464, 6.631, 14.831], [6.181, 7.228, 10.441], [8.43, 4.963, 13.062], [6.03, 10.327, 8.441], [4.247, 4.987, 6.273], [6.473, 0.231, 9.926], [10.263, 1.562, 8.524], [2.568, 9.004, 9.953], [8.074, 7.434, 7.445], [4.642, 2.486, 6.018], [9.298, 1.867, 5.752], [9.106, 3.44, 5.314], [9.719, 1.972, 12.23], [2.879, 0.58, 5.926], [6.929, 0.04, 11.473], [0.889, 8.563, 12.469], [4.71, 0.629, 7.9], [7.489, 8.835, 5.331], [3.004, 0.95, 12.522], [4.408, 0.924, 6.31], [1.808, 8.236, 11.143], [2.941, 1.346, 10.981], [7.22, 0.104, 7.387], [8.954, 3.43, 18.945], [5.75, 8.758, 8.204], [9.016, 5.047, 7.425], [2.831, 7.26, 6.37], [1.752, 2.49, 11.025], [2.527, 0.106, 10.066], [1.318, 0.357, 6.306], [1.547, 7.996, 7.097], [1.51, 3.606, 9.798], [3.434, 3.513, 13.562], [1.393, 5.008, 10.561], [7.268, 7.373, 6.011], [4.265, 6.544, 6.693], [6.753, 1.4, 12.347], [5.257, 3.793, 6.705], [1.049, 0.831, 7.843], [6.426, 6.456, 16.515], [5.643, 7.14, 6.051], [7.098, 10.354, 5.775], [4.38, 4.651, 10.723], [4.075, 8.5, 10.133], [0.276, 7.023, 7.379], [9.799, 0.531, 11.483], [7.524, 4.111, 18.443], [0.198, 3.075, 9.025], [8.124, 0.929, 5.114], [6.088, 7.708, 12.023], [2.015, 5.184, 20.176], [0.325, 1.964, 23.456], [0.325, 7.218, 23.454], [5.578, 3.117, 23.877], [1.77, 1.355, 15.2], [4.222, 4.22, 15.295], [9.079, 8.368, 23.879], [9.076, 9.803, 22.35], [5.167, 3.578, 18.345], [8.594, 1.963, 19.422], [2.07, 8.366, 23.88], [7.325, 7.22, 23.459], [7.325, 0.714, 21.869], [3.824, 0.714, 21.867], [2.075, 4.552, 22.357], [5.576, 8.368, 23.886], [9.076, 5.926, 23.827], [5.498, 4.76, 20.116], [4.236, 10.445, 18.047], [2.304, 10.128, 20.15], [3.773, 0.971, 19.761], [3.323, 0.726, 16.26], [7.232, 0.593, 19.79], [5.923, 3.285, 14.432], [7.329, 3.44, 22.062], [3.825, 5.965, 21.872], [0.328, 5.957, 21.874], [10.261, 9.845, 17.457], [0.327, 3.431, 22.065], [3.825, 7.216, 23.458], [5.572, 0.676, 23.824], [2.074, 9.801, 22.349], [8.859, 7.111, 19.852], [0.325, 8.681, 22.056], [2.078, 5.924, 23.828], [5.577, 4.557, 22.353], [2.622, 9.219, 16.405], [3.864, 6.226, 19.783], [10.161, 7.572, 12.367], [5.575, 9.805, 22.355], [9.079, 4.555, 22.356], [5.294, 8.763, 18.386], [5.464, 9.99, 20.239], [9.256, 4.608, 20.105], [0.256, 6.267, 19.767], [9.705, 2.461, 14.92], [2.073, 3.113, 23.885], [8.883, 9.855, 20.182], [3.826, 3.439, 22.068], [10.319, 3.201, 18.058], [5.733, 7.218, 19.653], [1.809, 9.421, 18.277], [3.374, 7.941, 18.87], [9.074, 0.674, 23.823], [3.826, 8.688, 22.069], [0.325, 0.707, 21.871], [3.662, 5.097, 18.167], [4.521, 0.022, 14.828], [7.324, 5.966, 21.875], [5.736, 1.924, 19.339], [1.868, 4.048, 18.063], [9.076, 3.116, 23.882], [5.573, 5.926, 23.827], [5.688, 5.019, 16.785], [7.326, 1.97, 23.452], [9.015, 8.753, 18.588], [7.324, 8.688, 22.068], [2.074, 0.671, 23.821], [3.824, 1.966, 23.453], [7.298, 5.886, 19.597], [0.52, 8.111, 19.133], [5.364, 7.736, 16.575], [4.334, 2.609, 16.676], [3.146, 5.458, 12.291], [4.737, 7.189, 12.757], [1.169, 2.563, 13.464], [4.851, 1.677, 13.362], [1.029, 6.01, 15.049], [1.901, 0.979, 17.857], [2.087, 4.094, 16.114], [7.519, 6.835, 17.693], [8.054, 2.892, 13.618], [1.804, 8.11, 13.759], [7.186, 9.7, 18.212], [6.92, 6.281, 15.006], [3.854, 8.275, 14.673], [3.307, 2.84, 19.199], [3.415, 6.034, 14.788], [0.715, 5.687, 17.929], [9.964, 5.743, 11.439], [1.049, 4.867, 13.251], [0.071, 1.41, 16.604]]}, "structure_after_r2SCAN": {"cell_angstrom": [10.5, 10.5, 29.0], "elements": "O O O O O O Si O O O O Si O Si O O O O O O Si Si O O O Si O O Si Si O O Si O O O Si Si O O O Si O Si O Si O O O O O Si Si Si O O Si Si O Si O Si O Si O O O Si O O O Si O Hf Hf O O Hf O Hf Hf O O Hf O O Hf O O O O O Hf Hf Hf O O O O O O Hf O Hf O O O Hf O Hf O Hf Hf Hf O O Hf O O O O O O Hf O O O O O O O O Hf O O O Hf Hf O O Hf Hf O O O Sm O Dy Dy Dy O O O Dy O O O Dy O O O Dy O Sm", "tags": "01110010100100101010101110010100001011001011010001100111001001001101110112221122112222222111111122212222122211122111112121111222112112212122211111111111111111111111", "positions_angstrom": [[5.513, 0.102, 5.427], [9.888, 0.71, 9.841], [7.357, 7.463, 12.818], [5.904, 9.464, 12.088], [1.048, 9.253, 6.19], [4.401, 6.578, 8.315], [4.323, 3.508, 9.583], [0.268, 1.223, 5.386], [4.268, 2.076, 10.51], [9.171, 1.807, 7.372], [7.974, 6.078, 5.258], [8.052, 6.41, 13.858], [6.774, 4.021, 6.236], [9.333, 6.546, 7.999], [8.396, 10.151, 11.62], [2.059, 8.61, 8.504], [0.372, 10.131, 12.224], [5.366, 3.629, 8.318], [9.34, 6.503, 9.57], [2.837, 3.448, 8.877], [5.128, 7.691, 9.253], [8.251, 4.642, 6.036], [9.325, 6.714, 14.777], [6.149, 7.271, 10.455], [8.31, 5.061, 12.936], [6.03, 10.327, 8.441], [4.247, 4.987, 6.273], [6.463, 0.287, 9.906], [10.263, 1.562, 8.524], [2.541, 9.017, 9.951], [8.074, 7.434, 7.445], [4.642, 2.486, 6.018], [9.298, 1.867, 5.752], [9.106, 3.44, 5.314], [9.654, 1.987, 12.187], [2.879, 0.58, 5.926], [6.873, 0.1, 11.452], [0.782, 8.54, 12.4], [4.71, 0.629, 7.9], [7.489, 8.835, 5.331], [2.877, 0.935, 12.51], [4.408, 0.924, 6.31], [1.786, 8.219, 11.135], [2.86, 1.356, 10.978], [7.22, 0.104, 7.387], [8.669, 3.344, 18.716], [5.75, 8.758, 8.204], [9.016, 5.047, 7.425], [2.831, 7.26, 6.37], [1.699, 2.528, 11.007], [2.461, 0.115, 10.058], [1.318, 0.357, 6.306], [1.547, 7.996, 7.097], [1.493, 3.619, 9.758], [3.294, 3.469, 13.458], [1.361, 5.042, 10.474], [7.268, 7.373, 6.011], [4.265, 6.544, 6.693], [6.682, 1.466, 12.304], [5.257, 3.793, 6.705], [1.049, 0.831, 7.843], [6.237, 6.404, 16.353], [5.643, 7.14, 6.051], [7.098, 10.354, 5.775], [4.405, 4.652, 10.694], [4.052, 8.521, 10.125], [0.276, 7.023, 7.379], [9.736, 0.54, 11.457], [7.235, 4.029, 18.254], [0.18, 3.082, 9.003], [8.124, 0.929, 5.114], [6.0, 7.81, 12.007], [1.733, 5.092, 19.962], [0.022, 1.893, 23.236], [0.023, 7.148, 23.234], [5.276, 3.046, 23.658], [1.475, 1.261, 15.09], [4.035, 4.194, 15.16], [8.777, 8.297, 23.659], [8.774, 9.732, 22.13], [4.907, 3.494, 18.173], [8.316, 1.809, 18.975], [1.768, 8.295, 23.66], [7.022, 7.149, 23.239], [7.022, 0.643, 21.65], [3.522, 0.643, 21.647], [1.773, 4.482, 22.137], [5.273, 8.297, 23.667], [8.773, 5.855, 23.608], [5.2, 4.694, 19.924], [4.018, 10.424, 17.859], [2.017, 10.025, 19.964], [3.449, 0.911, 19.542], [3.055, 0.674, 16.108], [6.942, 0.495, 19.559], [5.776, 3.295, 14.356], [7.026, 3.37, 21.843], [3.523, 5.894, 21.652], [0.026, 5.886, 21.655], [10.007, 9.642, 17.277], [0.024, 3.36, 21.845], [3.522, 7.145, 23.239], [5.27, 0.605, 23.604], [1.772, 9.73, 22.129], [8.586, 6.995, 19.697], [0.023, 8.61, 21.836], [1.776, 5.853, 23.609], [5.274, 4.486, 22.133], [2.408, 9.154, 16.277], [3.574, 6.147, 19.56], [10.054, 7.558, 12.258], [5.272, 9.734, 22.135], [8.777, 4.484, 22.136], [5.002, 8.711, 18.188], [5.181, 9.891, 20.028], [8.954, 4.48, 19.911], [-0.026, 6.143, 19.534], [9.49, 2.559, 14.823], [1.771, 3.042, 23.665], [8.58, 9.764, 19.98], [3.523, 3.368, 21.848], [10.081, 3.215, 17.896], [5.451, 7.126, 19.403], [1.508, 9.302, 18.109], [3.098, 7.871, 18.663], [8.772, 0.603, 23.603], [3.524, 8.617, 21.85], [0.022, 0.636, 21.651], [3.394, 5.035, 17.942], [4.335, 0.002, 14.752], [7.022, 5.896, 21.655], [5.448, 1.857, 19.201], [1.62, 3.978, 17.825], [8.773, 3.045, 23.662], [5.271, 5.855, 23.607], [5.465, 5.009, 16.684], [7.023, 1.899, 23.232], [8.718, 8.612, 18.405], [7.022, 8.617, 21.848], [1.772, 0.6, 23.601], [3.522, 1.895, 23.233], [7.011, 5.809, 19.4], [0.241, 8.001, 19.019], [5.191, 7.694, 16.381], [4.087, 2.552, 16.506], [3.044, 5.547, 12.174], [4.647, 7.284, 12.72], [1.032, 2.626, 13.429], [4.749, 1.649, 13.296], [0.877, 6.038, 14.973], [1.646, 0.883, 17.75], [1.851, 4.022, 15.886], [7.338, 6.784, 17.525], [7.898, 2.999, 13.502], [1.649, 8.062, 13.71], [6.912, 9.608, 18.013], [6.802, 6.155, 14.889], [3.703, 8.272, 14.567], [3.033, 2.792, 19.005], [3.271, 6.018, 14.679], [0.523, 5.669, 17.673], [9.905, 5.69, 11.388], [0.883, 4.889, 13.173], [-0.287, 1.305, 16.483]]}, "notes_on_the_results": {"known_limit": "Where our DFT code holds a lanthanide's 4f shell in the core, it uses pslibrary's PAW files with an added f projector. That projector was set by agreement with VASP, so a repeat in VASP isn't wholly independent. "}, "run_times": ["melt and quench of 2 cells with the learned potential PET-MAD, 64 runs (164 atoms): 2,102 to 5,793 s each on 4 vCPUs (AMD EPYC, Intel Xeon).", "r²SCAN relaxation in our DFT code, 128 runs (164 atoms): 162 to 1,256 s each on 16 vCPUs (AMD EPYC, Intel Xeon).", "HSE06 single point in our DFT code, 4 runs (164 atoms): 432 to 1,277 s each on 16 vCPUs (AMD EPYC, Intel Xeon)."]}